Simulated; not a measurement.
{"formula": "Y5Ru2Sn", "space_group": "I4/mcm", "property": "electric field gradients and quadrupole couplings", "method": {"name": "r²SCAN", "program": "dft", "known_error": "In our tests on 74 crystals, none a known magnet or with a U, 83 quadrupole couplings lay typically 10% from the measured ones, but small ones can be far off, and in four salts with nearly degenerate d orbitals Fe's Mössbauer splittings were mostly 1.6 to 3 times too large."}, "notes": ["The gradients are for atoms at rest. Vzz is the tensor's principal value of largest size. A coupling is the size of eQVzz/h, for the isotope's tabulated quadrupole moment Q (Stone, IAEA, INDC(NDS)-0833, 2021). A site's number counts its element's sites in the structure's order.", "Spin–orbit coupling is left out, which can move the gradients at and beside Sn. In our tests it moved some heavy elements' by next to nothing, and Bi's in Bi₂Se₃ by over half.", "The gradients are those of the magnetic state, whose order, uneven filling of the orbitals or slight distortion can give a site a gradient or an asymmetry that the structure's symmetry forbids. Where it makes a site's atoms differ, the largest is given. An NQR line leaves out the hyperfine field of that order, which would split it."], "caution": "Some of these results are doubtful; see the notes after them.", "values": {"sites": {"Y1": {"Vzz_1e21_V_per_m2": 7.38, "asymmetry": 0.0}, "Y2": {"Vzz_1e21_V_per_m2": -1.25, "asymmetry": 0.2}, "Ru": {"Vzz_1e21_V_per_m2": -6.53, "asymmetry": 0.13, "Vzz_axis": "at right angles to c (towards a neighbouring Ru)", "isotope": "101Ru", "quadrupole_coupling_size_MHz": 72.7, "highest_NQR_line_MHz": 21.7}, "Sn": {"Vzz_1e21_V_per_m2": -0.79, "asymmetry": 0.0}}}, "structure": {"cell": {"a": 7.693, "c": 13.709}, "sites": [["Y", "4c", 0, 0, 0], ["Y", "16l", 0.1601, 0.6601, 0.1336], ["Ru", "8h", 0.3611, 0.8611, 0], ["Sn", "4a", 0, 0, 0.25]], "relaxed_in": "r²SCAN", "starting_structure": "a calculated one from the Alexandria database"}, "ground_state": {"method": "r²SCAN", "program": "dft", "energy_above_hull_meV_per_atom": 22, "magnetic_order": "ferromagnetic", "kind_of_order_is_decided_in_this_method": false}, "notes_on_the_results": {"notes": ["Among the atoms of Ru, Vzz lies along 2 different directions.", "By Löwdin's projections, Ru's d orbitals hold 7.62 electrons, and dxy + dx²−y² − (dxz + dyz)/2 − dz² is +0.09, with z along the axis of Vzz. These counts move charge from anions to cations, so they compare only between sites with like neighbours, and to about 0.03 electron. A positive imbalance makes Vzz more positive, but uneven p orbitals, which aren't counted, often outweigh it.", "At Y1, Y2 and Sn, a coarser mesh of k-points may change the gradient by up to a quarter, or by 0.04 × 10²¹ V/m² where it is small.", "The remaining notes are on the crystal's structure and ground state.", "The magnetic order is undecided, since the lowest states are too close to rank with confidence. DFT often gives a metal weak moments that the real one lacks, so this one's may not be real."]}, "run_times": {"this_property": ["r²SCAN single point with electric field gradients, 2 runs (16 atoms, spin-polarised): 38 s (245 k-points) and 72 s (600 k-points) on 16 vCPUs (AMD EPYC).", "r²SCAN single point (16 atoms, 245 k-points, spin-polarised): 49 s on 16 vCPUs (AMD EPYC).", "Together these used 42 vCPU-minutes."]}}